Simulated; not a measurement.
{"formula": "Ag2MgSiTe4", "space_group": "I-42m", "property": "piezoelectric response", "method": {"name": "r²SCAN+rVV10, from the Berry phases and stresses of strained cells, the Born charges and the vibrations at Γ, at 0 K, with the response to a field in r²SCAN", "program": "dft", "known_error": "In our tests of r²SCAN on three crystals like wurtzite, d₃₃ was 2 to 20% from the measured one, and a soft crystal's coefficients, or those whose electrons' and atoms' parts largely cancel, can be much further off."}, "notes": ["The coefficients are the independent ones of one domain, in Voigt's notation, with x along a and y in the plane of a and b. e is for a held strain, and d for a free crystal.", "The values leave out spin–orbit coupling.", "The remaining notes are on the crystal's structure and ground state.", "r²SCAN+rVV10 puts Cu's and Ag's filled d levels too high, so such a compound's gap is typically 0.6 to 1.1 eV too narrow, and can close.", "With spin–orbit coupling a gap in r²SCAN+rVV10 is usually too narrow, so it needn't be nearer the real one than the gap without."], "caution": "Some of these results are doubtful; see the notes after them.", "values": {"largest_longitudinal_e_C_per_m2": 0.12, "largest_longitudinal_d_pC_per_N": 3.3, "largest_shear_d_pC_per_N": 7.8, "size_of_hydrostatic_d_pC_per_N": 0.0, "largest_longitudinal_g_mV_m_per_N": 38.1, "largest_thickness_coupling_k2_percent": 0.2, "largest_shear_thickness_coupling_k2_percent": 0.8, "largest_clamped_film_e31f_C_per_m2": 0.15, "largest_harvesting_figure_GPa": 0.2, "e_C_per_m2": {"e14": -0.09, "e36": -0.15}, "d_pC_per_N": {"d14": -4.8, "d36": -7.8}, "elastic_constants_GPa": {"C11": 58.6, "C12": 41.8, "C13": 40.2, "C33": 57.0, "C44": 17.8, "C66": 18.8}}, "structure": {"cell": {"a": 6.265, "c": 12.552}, "sites": [["Ag", "4d", 0, 0.5, 0.25], ["Mg", "2a", 0, 0, 0], ["Si", "2b", 0, 0, 0.5], ["Te", "8i", 0.2296, 0.2296, 0.3799]], "relaxed_in": "r²SCAN+rVV10", "starting_structure": "a calculated one, made by putting other elements into a structure from the Materials Project or the Crystallography Open Database and relaxing it with the learned potential PET-OMat"}, "ground_state": {"method": "r²SCAN+rVV10", "program": "dft", "energy_above_hull_meV_per_atom": 26, "magnetic_order": "none"}, "notes_on_the_results": {"notes": ["The longitudinal e is largest in size along (x, y, z) = (0.58, 0.58, 0.58), at −0.12 C/m². Of that, +0.55 comes from the electrons with the atoms held, and −0.67 from the atoms' shifts.", "A plate's most nearly longitudinal thickness vibration has a coupling k² of up to 0.2%, with the plate's normal along (x, y, z) = (0.57, 0.57, 0.59). Along it, the static permittivity with the cell held is 9.8, and the stiffness against stretching is 71 GPa. A shear thickness vibration's k² is up to 0.8%, with the normal along (x, y, z) = (0.70, 0.00, 0.71).", "In a film that its substrate holds in the plane, the transverse coefficient e₃₁,f, which is the charge on its faces for a stretch in the plane, is up to 0.15 C/m² in size, with the film's normal along c. The harvesting figure e₃₁,f²/ε is up to 0.2 GPa, with the normal along c, where the film's relative permittivity is 9.9.", "In size, the largest longitudinal d is 3.3 pC/N, along (x, y, z) = (0.58, 0.58, 0.58). The largest voltage coefficient g of a plate with electrodes on its faces, which is d over the free crystal's permittivity, both along its normal, is 38.1 mV m/N, along (x, y, z) = (0.58, 0.58, 0.57). The largest shear coefficient of any cut is 7.8 pC/N in size, with the field along c, and the shear in the plane normal to the field. The crystal isn't polar, so an equal pressure on all sides gives no polarisation.", "The electrons' and the atoms' parts largely cancel, so e and the figures that follow from it are rough."]}, "run_times": {"this_property": ["r²SCAN+rVV10 finite-difference Γ-point phonons with their ground state (8 atoms, 5×5×5 k-mesh): 1.9 min on 16 vCPUs (AMD EPYC).", "r²SCAN DFPT permittivity and Born charges with their ground state (8 atoms, 5×5×5 k-mesh, 6×6×6 k-mesh for the field's response in a reduced basis): 2.2 min on 16 vCPUs (AMD EPYC).", "r²SCAN+rVV10 single point with Berry-phase polarisation (8 atoms, 8×8×8 k-mesh): 2.1 min on 4 vCPUs (Intel Xeon).", "r²SCAN+rVV10 single point with Berry-phase polarisation, 4 runs (8 atoms, 8×8×8 k-mesh): 37 s to 2.0 min each on 16 vCPUs, summing to 4.6 min.", "Together these used 2.5 vCPU-hours."]}}